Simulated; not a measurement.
{"formula": "KFe3(HPO4)2(H2PO4)F2", "space_group": "C2/c", "property": "altermagnetism and spin splitting", "method": {"name": "r²SCAN+U (U = 2.5 eV on Fe)", "program": "dft", "known_error": "Its classing of a given order agreed with a second analysis for all 137 antiferromagnets in our tests, and r²SCAN overstated the largest splitting by 40% in the one metal that we set against photoemission (Yang et al., arXiv:2405.12575)."}, "notes": ["These values belong to the calculated collinear order, which may well not be the real one, and another order would have others.", "The remaining notes are on the crystal's structure and ground state.", "In our tests on oxides, the gap in r²SCAN with a U missed measured ones by 0.5 eV on average, and was about as often too wide as too narrow.", "r²SCAN+U can choose the wrong magnetic order, or give one to a crystal that really has none."], "caution": "Some of these results are doubtful; see the notes after them.", "structure": {"cell": {"a": 20.056, "b": 7.626, "c": 7.55, "beta": 103.58}, "sites": [["K", "4e", 0, 0.1375, 0.25], ["Fe", "4c", 0.25, 0.25, 0], ["Fe", "8f", 0.1577, 0.4748, 0.3071], ["H", "8f", 0.0784, 0.268, 0.97], ["H", "8f", 0.1365, 0.0782, 0.2284], ["P", "4e", 0, 0.6296, 0.25], ["P", "8f", 0.1757, 0.1326, 0.5808], ["O", "8f", 0.0306, 0.2381, 0.9104], ["O", "8f", 0.0577, 0.4771, 0.7091], ["O", "8f", 0.1199, 0.0031, 0.6238], ["O", "8f", 0.141, 0.2182, 0.4004], ["O", "8f", 0.1952, 0.2647, 0.7363], ["O", "8f", 0.2385, 0.025, 0.5639], ["F", "8f", 0.1576, 0.3607, 0.0513]], "relaxed_in": "r²SCAN+U (U = 2.5 eV on Fe)", "starting_structure": "a measured one from the Crystallography Open Database"}, "values": {"is_altermagnet": true, "largest_spin_moment_within_a_sphere_μB": 3.45, "wave_type": "d", "mean_splitting_in_the_top_1_eV_of_filled_states_eV": 0.002, "mean_splitting_in_the_bottom_1_eV_of_empty_states_eV": 0.008, "largest_splitting_in_those_filled_states_eV": 0.008, "is_clearly_below_other_sorts_of_order": false, "best_other_order_less_best_altermagnet_meV_per_magnetic_atom": 0.3}, "ground_state": {"method": "r²SCAN+U", "program": "dft", "energy_above_hull_meV_per_atom": 0, "magnetic_order": "antiferromagnetic"}, "notes_on_the_results": {"notes": ["In the calculated order, spins are parallel out to 2.95 Å, and opposed in all of the Fe1–Fe2 pairs at 3.71 Å and in all of the Fe2–Fe2 pairs at 3.79 Å. An element's sites are numbered as they come in the structure. The real crystal's pattern can be another.", "It is an altermagnet, of d-wave type. No translation or inversion takes one spin's atoms to the other's, but a twofold rotation does. So the two spins' bands are split, with a sign that changes across two surfaces through Γ. Of the orders that were searched, the best that isn't an altermagnet lies within 0.5 meV per Fe of it, which is too close to rank. That compares the best order of each sort on the structure and k-points of the search's rougher runs, and so leaves out what each gains by relaxing. The two oppose about the same shares of the near pairs of spins, so a list of orders by those shares may show them as one. An order that alternates from cell to cell is no altermagnet. For each of the 5 distinct ways to double the cell, the one that is most like this order was also run, with no atom moved from this order's own relaxed structure. The lowest of those, which alternates across the (100) planes, lies within 0.5 meV per Fe of it, which is too close to rank. The energy that is given for the best other order counts the lowest of the doubled cells too.", "The splittings leave out spin–orbit coupling, and are between each band and the same band of the other spin at its k-point. A mean splitting is over a mesh of 251 k-points that is skewed to keep off the planes where symmetry allows no splitting. The largest splitting found in the top 1 eV of the filled states is 0.008 eV, between −0.02 and −0.01 eV from the valence top, at a point near k = (0.5, 0.25, 0.17). Bands are paired in order of energy, which understates a splitting where they cross. Here k is in the reciprocal axes of the conventional cell."]}, "run_times": {"this_property": ["r²SCAN+U single point with band energies (50 atoms, 75 k-points, bands at 125 k-points, spin-polarised): 2.4 min on 16 vCPUs (AMD EPYC).", "r²SCAN+U single point, 6 runs (spin-polarised): from 45 s (50 atoms, 48 k-points) to 3.5 min (100 atoms, 24 k-points) on 16 vCPUs (AMD EPYC), summing to 14 min.", "Together these used 4.4 vCPU-hours."]}}